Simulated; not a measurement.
{"formula": "RbAg2SbSe4", "space_group": "I-42m", "property": "orbital make-up of the electronic states", "method": {"name": "r²SCAN+rVV10, with Löwdin's projections of the states", "program": "our DFT code", "known_error": "In our tests on 61 crystals, our DFT code and VASP agreed within 0.05 eV on a centre and 1 point on a share nine times in ten, but another choice of orbitals often changes a share by 10 to 60% of itself, and typically moves a centre by 0.1 eV, or by 0.3 for an early metal's d and 0.7 for a metal's p."}, "notes": ["Our DFT code projects the states on free atoms' orbitals, made orthogonal by Löwdin's method, and our own script averages over energy, so counts and shares are approximate.", "A shell's centre is the mean energy of the middle 80% of its filled states, over all its element's atoms, and its marks are the means around their 10% and 90% points. Its count includes its share of the bonds, so a formally empty shell has one too.", "Energies are from the valence-band top, and states are counted down to −12 eV, or −17 for Rb 4p, Sb 5s, Sb 5p and Se 4p. A shell may have gaps between its marks, so its centre is a mean and needn't be a level. Weight in a distant band can pull a mark far out, and the centre too.", "The shares of the highest filled and the lowest empty state are means over any states that are degenerate with them. Those within 0.3 eV can differ, since a flatter band nearby can outweigh that state.", "These states are calculated without spin–orbit coupling, which would split Rb 4p, Sb 5p and Se 4p.", "The remaining notes are on the crystal's structure and ground state.", "r²SCAN+rVV10 puts Cu's and Ag's filled d levels too high, so such a compound's gap is typically 0.6 to 1.1 eV too narrow, and can close."], "caution": "Some of these results are doubtful; see the notes after them.", "structure": {"cell": {"a": 7.202, "c": 8.834}, "sites": [["Rb", "2a", 0, 0, 0], ["Ag", "4d", 0, 0.5, 0.25], ["Sb", "2b", 0, 0, 0.5], ["Se", "8i", 0.2007, 0.2007, 0.3378]], "relaxed_in": "r²SCAN+rVV10", "starting_structure": "a calculated one from the Alexandria database"}, "values": {"filled_shells": {"Rb 4p": {"electrons_per_atom": 6.0, "centre_eV": -10.88, "lower_mark_eV": -10.9, "upper_mark_eV": -10.8}, "Ag 4d": {"electrons_per_atom": 9.9, "centre_eV": -3.8, "lower_mark_eV": -4.8, "upper_mark_eV": -2.3}, "Sb 5s": {"electrons_per_atom": 1.5, "centre_eV": -11.12, "lower_mark_eV": -14.7, "upper_mark_eV": -8.3}, "Sb 5p": {"electrons_per_atom": 2.6, "centre_eV": null, "lower_mark_eV": null, "upper_mark_eV": -2.9}, "Se 4p": {"electrons_per_atom": 4.7, "centre_eV": -2.97, "lower_mark_eV": -5.6, "upper_mark_eV": -1.1}}, "shares_within_0.3_eV_of_the_valence_band_top_percent": {"Se 4p": 71, "Ag 4d": 24, "Sb 5p": 2, "the rest": 4}, "shares_within_0.3_eV_of_the_conduction_band_bottom_percent": {"Se 4p": 36, "Sb 5s": 11, "Ag 4d": 1, "the rest": 53}, "shares_of_the_highest_filled_state_percent": {"Se 4p": 73, "Ag 4d": 24, "the rest": 3}, "shares_of_the_lowest_empty_state_percent": {"Se 4p": 26, "Sb 5s": 10, "the rest": 64}}, "ground_state": {"method": "r²SCAN+rVV10", "program": "our DFT code", "energy_above_hull_meV_per_atom": 34, "magnetic_order": "none"}, "notes_on_the_results": {"notes": ["Part of Sb 5p lies far down, among the s bands, which pull its lower mark down to −13.4 eV, and can pull its centre too, which comes out at −6.07 eV, so neither is given as a value.", "The highest energy at which Rb 4p holds most of the states is −10.75 eV, and the next band begins 1.40 eV above that.", "The rest of the states lies in shells that aren't named, such as most elements' outer s, or in no orbital, as between the atoms. At the conduction-band bottom it is so large that the named shells are a poor description. Most metals' empty p shells aren't projected on, so their neighbours' counts and shares take in part of that weight."]}, "run_times": {"this_property": ["Our DFT code, r²SCAN+rVV10 single point with density of states (8 atoms, 6×6×6 k-mesh, 11×11×11 k-mesh for the density of states): 16 s on 16 vCPUs (AMD EPYC)."]}}